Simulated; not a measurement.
{"material": "amorphous Ge₂₄Se₇₆", "nominal_atomic_percent": {"Ge": 24.0, "Se": 76.0}, "how_its_cells_were_made": "A learned potential (a NEP) cooled 6 melts of about 100 atoms (starting temperature 1200 K) at 0.7 K/ps, under 0.3 GPa, and another, PET-MAD, annealed them. VASP, in r²SCAN+rVV10 without spin, then relaxed each glass's atoms and volume at 0 K. The melts were cooled under a load, which was chosen to bring six trial glasses near their measured densities. So fast a quench leaves more disorder than a real glass has, and the composition may really crystallise or unmix.", "cell": "Number 3 of 6. One cell's values scatter about the glass's.", "atoms_in_the_cell": {"Ge": 24, "Se": 76}, "structure": {"method": "A learned potential's quench, last relaxed in r²SCAN+rVV10 by our DFT code.", "cubic_cell_side_angstrom": 14.589, "positions_angstrom": {"Ge": [[9.15, 12.26, 2.1], [11.47, 4.12, 4.91], [14.01, 5.3, 2.77], [9.29, 3.39, 0.25], [8.61, 10.05, 4.2], [4.06, 7.52, 3.42], [11.95, 13.75, 4.99], [10.81, 5.39, 11.19], [9.89, 5.23, 7.77], [11.72, 1.8, 11.59], [3.5, 3.66, 10.87], [2.96, 3.37, 14.34], [4.51, 7.76, 6.92], [8.29, 8.26, 6.71], [1.59, 13.39, 2.25], [4.55, 1.74, 7.88], [13.5, 14.25, 10.55], [6.8, 11.65, 11.68], [9.28, 10.1, 13.87], [1.82, 2.57, 2.57], [13.43, 11.91, 8.09], [6.15, 13.21, 8.05], [12.6, 8.95, 13.26], [3.68, 12.36, 0.27]], "Se": [[6.28, 13.81, 12.61], [12.57, 13.57, 2.64], [13.12, 1.04, 5.88], [1.81, 6.79, 8.99], [1.71, 8.09, 3.43], [4.61, 9.22, 5.04], [1.4, 3.64, 7.94], [8.18, 13.83, 9.21], [11.98, 8.51, 0.96], [5.35, 8.13, 1.5], [6.04, 13.92, 5.78], [7.35, 2.97, 1.58], [13.23, 0.37, 12.78], [0.14, 8.88, 6.51], [3.52, 5.71, 6.29], [0.56, 7.07, 1.64], [13.7, 7.08, 12.21], [12.43, 1.43, 9.36], [8.35, 10.63, 6.5], [9.62, 8.43, 0.91], [9.54, 1.0, 12.13], [7.36, 5.23, 2.19], [1.15, 13.82, 9.96], [3.97, 2.12, 12.63], [6.59, 7.34, 8.06], [4.79, 11.12, 10.48], [9.3, 4.2, 9.8], [5.77, 10.88, 8.35], [8.19, 4.41, 12.98], [12.25, 11.65, 6.07], [1.08, 4.21, 4.11], [2.37, 1.81, 6.85], [4.42, 14.37, 9.19], [12.87, 4.13, 1.01], [12.55, 2.24, 3.9], [10.65, 9.45, 12.02], [12.42, 6.92, 10.26], [8.69, 11.8, 10.24], [1.47, 0.58, 3.78], [11.85, 4.05, 7.22], [9.2, 14.55, 2.82], [1.26, 3.13, 10.22], [10.08, 1.17, 14.4], [5.14, 3.63, 9.17], [1.93, 13.95, 14.56], [1.14, 10.1, 0.05], [5.93, 6.13, 0.46], [8.41, 7.7, 4.41], [0.08, 6.71, 7.16], [3.94, 5.81, 11.78], [9.33, 6.43, 12.72], [0.54, 13.53, 7.72], [5.89, 13.24, 0.24], [9.58, 14.11, 5.09], [9.15, 3.67, 4.55], [10.28, 7.58, 7.83], [4.84, 5.49, 4.36], [2.46, 5.59, 13.58], [14.03, 9.73, 8.65], [10.64, 10.92, 3.36], [9.77, 12.35, 14.4], [12.2, 3.92, 12.46], [7.04, 9.8, 13.13], [10.6, 4.91, 1.51], [3.46, 11.96, 2.6], [6.43, 1.58, 6.4], [8.05, 4.82, 6.31], [3.01, 8.69, 8.54], [14.31, 12.01, 2.8], [12.37, 6.23, 4.2], [4.05, 2.89, 1.8], [3.2, 10.39, 13.55], [0.76, 2.69, 0.44], [13.99, 10.92, 13.27], [12.23, 12.3, 10.09], [7.13, 11.16, 2.71]]}}, "density": {"method": "The volume that VASP's r²SCAN+rVV10 gave after the learned potential's quench.", "known_error": "It was about 4% under the measured density in 32 chalcogenide glasses and films.", "g_per_cm3": 4.14}, "thermal_conductivity": {"method": "Calculated by the harmonic theory of Allen and Feldman, in r²SCAN+rVV10 without spin, by our plane-wave PAW DFT code. That relaxed the cell's atoms again at its volume, to 0.003 eV/Å, and found its force constants by perturbation theory, at 300 eV and Γ. They were interpolated to 4×4×4 wavevectors, with the long-ranged forces of the Born charges. A mode's diffusivity sums its couplings to the others by the heat flux, and we gave that sum's delta function a Gaussian's standard deviation of 0.38 meV, which is four spacings of the lower half of the modes. The modes have Bose–Einstein statistics, and the structure is frozen at every temperature. Anharmonicity, the long free paths of sound waves, any electrons' heat and a film's interfaces are left out.", "known_error": "It usually reads low, and it failed its check on changes. For about 35 chalcogenide glasses and films at room temperature, it gave a median of about 0.75 of the measured value, and 0.6 to 1.15 for eight in ten. Most bulk selenides read about 0.7, as did Ge₂Sb₂Te₅, the best-measured film, while one laboratory's films and two Te-rich glasses mostly read high. It followed the changes among bulk Ge–Ga–Se glasses, but among like tellurides it did worse than assuming none. Other temperatures are unchecked, and many such glasses soften or crystallise below 600 K.", "at_300_k_w_per_m_k": 0.132, "along_x_y_and_z_at_300_k_w_per_m_k": [0.127, 0.125, 0.144], "by_temperature_w_per_m_k": {"100 K": 0.118, "150 K": 0.126, "200 K": 0.129, "250 K": 0.131, "300 K": 0.132, "400 K": 0.133, "500 K": 0.134, "600 K": 0.134}}, "dielectric_response": {"method": "Perturbation theory in r²SCAN+rVV10 by our DFT code, on one shifted k-point, with the ions' part from the harmonic modes at Γ. One soft mode can dominate that part in a cell.", "known_error": "These weren't checked against measurements, and defect levels in a quenched cell's gap can inflate them. In 99 chalcogenide cells the electronic constant was a median 6% above that of a method in VASP, and the static one 9%.", "electronic_dielectric_constant": 6.18, "static_dielectric_constant": 7.75, "mean_born_charges_e": {"Ge": 2.34, "Se": -0.74}}, "run_times": ["r²SCAN+rVV10 relaxation, perturbation theory with a field and Allen–Feldman sums in our DFT code (100 atoms): 897 s on 16 vCPUs (AMD EPYC)."]}